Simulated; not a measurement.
{"formula": "Ag2CdSiTe4", "space_group": "I-42m", "property": "point defect", "of": {"defect": "In on Cd's site"}, "method": {"name": "r²SCAN+rVV10 supercell at one k-point, searched from several starting structures in PBEsol, corrected for its size, and set against HSE06's band edges", "program": "VASP 6.6.1, with our DFT code for the band edges and the permittivity, and pydefect 0.10.1 for the correction", "known_error": "Twenty donors' levels were 0.15 eV from measured ones on average, but the seven deeper than 0.1 eV were 0.4 off and the worst 1.4; formation energies were 0.5 eV off for Schottky and Frenkel pairs, nearly all in halides, and a like calculation of neutral oxygen vacancies was 0.8 eV off."}, "notes": ["Charges from +1 to −1 were calculated, in a supercell of 48 atoms whose images lie 11.7 Å apart. There, at one mean-value k-point, away from Γ, VASP relaxed ten defect structures with PBEsol, and then, with r²SCAN+rVV10, the best at each charge that the defect held. A relaxation stops, often at its first step in the second functional, once it is predicted to gain under 4 meV more in the first or 8 meV in the second, and that gain is counted. One that runs out of steps may have up to 50 meV left. The size correction (after Kumagai and Oba) uses a static permittivity of 11.0 to 12.1 by axis.", "The remaining notes are on the crystal's structure and ground state.", "r²SCAN+rVV10 puts Cu's and Ag's filled d levels too high, so such a compound's gap is typically 0.6 to 1.1 eV too narrow, and can close.", "With spin–orbit coupling a gap in r²SCAN+rVV10 is usually too narrow, so it needn't be nearer the real one than the gap without."], "caution": "Some of these results are doubtful; see the notes after them.", "values": {"host_band_gap_eV": 1.11, "stable_charges": [1, 0, -1], "transition_levels": [{"charges": "+1/0", "above_valence_band_eV": 0.99, "below_conduction_band_eV": 0.12}, {"charges": "0/-1", "above_valence_band_eV": 1.08, "below_conduction_band_eV": 0.03}], "formation_energy_with_fermi_level_at_valence_band_top_eV": {"+1": 0.1, "0": 1.09, "-1": 2.17}, "formation_energy_with_fermi_level_in_mid_gap_eV": 0.66, "growth_for_these_energies": {"favours_the_defect": "most", "chemical_potentials_from_elements_at_0_K_eV": {"In": -1.27, "Cd": -1.02}, "in_equilibrium_with": ["the phases into which the crystal would decompose, in its place", "solid CdTe from the Materials Project", "solid Ag₈SiTe₆ from Alexandria", "solid Si₂Te₃ from our own calculations", "solid AgInSiTe₄ from our own calculations"]}, "unpaired_electrons": {"+1": 0, "0": 1, "-1": 0}}, "structure": {"cell": {"a": 6.269, "c": 12.613}, "sites": [["Ag", "4d", 0, 0.5, 0.25], ["Cd", "2a", 0, 0, 0], ["Si", "2b", 0, 0, 0.5], ["Te", "8i", 0.2276, 0.2276, 0.3785]], "relaxed_in": "r²SCAN+rVV10", "starting_structure": "a calculated one, made by putting other elements into a structure from the Materials Project or the Crystallography Open Database and relaxing it with the learned potential PET-OMat"}, "ground_state": {"method": "r²SCAN+rVV10", "program": "our DFT code", "energy_above_hull_meV_per_atom": 13, "magnetic_order": "none"}, "notes_on_the_results": {"notes": ["Aligned by the mean electrostatic potential, HSE06's valence-band top lies 0.29 eV below r²SCAN+rVV10's, and its conduction-band bottom 0.19 eV above r²SCAN+rVV10's, whose gap is 0.64 eV with the supercell's settings. These values leave out spin–orbit coupling, which narrows the ground state's gap by 0.19 eV. Unless it is said below, a deep level stays put while those edges move, so its depth changes by that edge's shift.", "At a charge of +1, it has 4 Te at 2.85 Å, where Cd had 4 Te at 2.86 Å. At a charge of 0, with one unpaired electron and 52% of the atoms' spin on one In and two Te, it has 4 Te at 2.94 to 2.98 Å, where Cd had 4 Te at 2.86 Å. At a charge of −1, it has 4 Te at 3.00 to 3.65 Å, 2 Ag at 3.05 to 3.08 Å and 1 Si at 3.45 Å, where Cd had 4 Te at 2.86 Å (of which 1 Te is now 4.34 Å away), and lies 1.8 Å off the site.", "These energies put the crystal 13 meV per atom above its competing phases of other formulas, which is within the functional's error, so it is taken as level with them, which narrows the chemical potentials' range or fixes them.", "The level (0/−1) lies inside r²SCAN's own conduction band, and would leave the gap if it moved with that edge to HSE06's. The level (0/−1) lies so near the conduction-band bottom that the charge −1 may not be stable. The charge 0 is stable by only 0.05 eV, which is within this method's error, so it may not be stable at all. Only the nearest neighbours are listed, so longer bonds may be left out."]}, "run_times": {"this_property": ["Our DFT code, r²SCAN single point, 2 runs (8 atoms): 8 s (36 k-points) and 8 s (147 k-points) on 4 vCPUs (AMD EPYC).", "Our DFT code, r²SCAN single point with band energies, 5 runs (8 atoms): from 7 s (5×5×5 k-mesh, bands at 11 k-points) to 16 s (5×5×5 k-mesh, bands at 61 k-points) on 4 vCPUs, summing to 55 s.", "Our DFT code, HSE06 single point with band energies (8 atoms, 75 k-points, bands at 2 k-points): 79 s on 16 vCPUs (AMD EPYC).", "Our DFT code, HSE06 single point (8 atoms, 75 k-points): 25 s on 16 vCPUs (Intel Xeon 6975P-C).", "Our DFT code, r²SCAN DFPT Γ-point phonons, permittivity and Born charges with their ground state (8 atoms, 147 k-points, further k-points of its own for the field's response): 4.5 min on 4 vCPUs (Intel Xeon 6975P-C).", "pydefect, finite-size charge corrections, 10 runs: 2 to 3 s each on 4 vCPUs (AMD EPYC), summing to 26 s.", "Its runs, timed or not, include those on the perfect crystal, and any on an element, but not those behind its hull of competing phases."]}}